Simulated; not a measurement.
{"formula": "Mo2Fe6P3", "space_group": "Pmmn", "property": "magnetic ground state among collinear orders", "method": {"name": "r²SCAN", "program": "dft", "known_error": "On metals of V to Ni other than oxides and halides in our tests, it told rightly whether a magnet has a net moment or is an antiferromagnet in 82 of 96, made strong magnets' net moments 14% too large on average, and gave moments to 13 of 22 that have no magnetic order. Its competing phases and elements may have used any of our builds. Put on one zero, their energies agreed within 0.13 meV per atom in nine of ten, but about one magnetic run in fifty ended in another state."}, "notes": ["The moments are spins alone, and a site's is that within a sphere whose radius is about 0.4 of its atom's shortest bond.", "A label such as Fe1 counts that element's sites, in the structure's order.", "Moments that are too large can reverse the polarisation's sign, as they do in iron.", "r²SCAN puts the magnetic metals Cr, Fe and Co too low in energy beside many of their compounds, so one that has been made can seem unstable, most of all where that element is among its competing phases.", "In our tests r²SCAN made most magnetic metals' net moments too large, a few by over half. A weak moment can be several times too large, and even a large one may not be real."], "caution": "Some of these results are doubtful; see the notes after them.", "values": {"magnetic_order": "ferromagnetic", "kind_of_order_is_decided_in_this_method": false, "net_moment_μB_per_formula_unit": 13.39, "magnetisation_T": 1.18, "site_moments_μB": {"Mo": 0.09, "Fe1": 2.77, "Fe2": 0.98, "Fe3": 2.59, "Fe4": 2.34, "P1": -0.04}, "spin_polarisation_at_fermi_level_percent": -23, "list_of_orders": [{"order": "parallel spins", "energy_meV_per_magnetic_atom": 0}, {"order": "spins opposed in none of the Fe3–Fe4 pairs at 2.47 Å, none of the Fe3–Fe3 pairs at 2.50 Å, all of the Fe1–Fe2 pairs at 2.63 Å, none of the Fe2–Fe4 pairs at 2.65 Å and none of the Fe1–Fe4 pairs at 2.66 Å", "energy_meV_per_magnetic_atom": 19.8}, {"order": "spins opposed in none of the Fe3–Fe4 pairs at 2.47 Å, all of the Fe3–Fe3 pairs at 2.50 Å, none of the Fe1–Fe2 pairs at 2.63 Å, none of the Fe2–Fe4 pairs at 2.65 Å and none of the Fe1–Fe4 pairs at 2.66 Å", "energy_meV_per_magnetic_atom": 36}, {"order": "spins opposed in all of the Fe3–Fe4 pairs at 2.47 Å, none of the Fe3–Fe3 pairs at 2.50 Å, none of the Fe1–Fe2 pairs at 2.63 Å, none of the Fe2–Fe4 pairs at 2.65 Å and none of the Fe1–Fe4 pairs at 2.66 Å", "energy_meV_per_magnetic_atom": 120}]}, "structure": {"origin_choice": 2, "cell": {"a": 3.333, "b": 13.343, "c": 5.961}, "sites": [["Mo", "4e", 0.25, 0.0763, 0.1152], ["Fe", "2a", 0.25, 0.25, 0.7199], ["Fe", "2b", 0.25, 0.75, 0.9382], ["Fe", "4e", 0.25, 0.0412, 0.6259], ["Fe", "4e", 0.25, 0.6526, 0.5499], ["P", "2a", 0.25, 0.25, 0.2955], ["P", "4e", 0.25, 0.6185, 0.1679]], "relaxed_in": "r²SCAN", "starting_structure": "a guess, made by putting other elements into another crystal's structure, and relaxing or resizing it with learned potentials"}, "ground_state": {"method": "r²SCAN", "program": "dft", "energy_above_hull_meV_per_atom": 62}, "notes_on_the_results": {"notes": ["By their coarse meshes of k-points, the list's energies can be several meV off.", "The polarisation is averaged over about 0.1 eV, and is negative since it favours the minority spin.", "The magnetic order is undecided, since the lowest states are too close to rank with confidence. One of them has a net moment of 13.8 μB per formula unit, and the values are for another.", "This is the lowest state found from 53 collinear starts. The list's distances and energies, per Fe, are from rougher runs with fewer k-points, on the structure relaxed from parallel spins. With the two compared states relaxed and with the full k-points, the best other state lies 15.6 meV per Fe higher. The list leaves out further states, from +55 up."]}}